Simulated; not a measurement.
{"formula": "Cs2GeF4", "space_group": "P2_1/m", "property": "relaxed structure and formation energy", "method": {"name": "r²SCAN", "program": "dft", "known_error": "On oxides and halides in our tests, it missed measured formation enthalpies by 0.07 eV per atom and volumes by 1% on average. Its competing phases and elements may have used any of our builds. Put on one zero, their energies agreed within 0.13 meV per atom in nine of ten, but about one magnetic run in fifty ended in another state."}, "notes": ["The hull is built from a list of measured and predicted phases of these elements, in the same method. Most of those were relaxed by a learned potential and then loosely by DFT, which in a few left the potential's cell as it was.", "A label such as Cs1 counts that element's sites, in the structure's order.", "The formation energy is relative to bcc Cs, diamond Ge and F₂ molecules.", "Our list of phases has no other structure of this formula, so none was compared.", "The gap of a halide in r²SCAN is typically 25 to 35% too narrow, by our tests."], "caution": "Some of these results are doubtful; see the notes after them.", "structure": {"cell": {"a": 7.852, "b": 5.59, "c": 10.113, "beta": 109.06}, "sites": [["Cs", "2e", 0.2093, 0.25, 0.0896], ["Cs", "2e", 0.7805, 0.25, 0.5729], ["Ge", "2e", 0.3785, 0.25, 0.7421], ["F", "2e", 0.1794, 0.25, 0.5827], ["F", "2e", 0.8798, 0.25, 0.8674], ["F", "4f", 0.4853, 0.0152, 0.6726]], "relaxed_in": "r²SCAN", "before_relaxation": {"source": "a calculated one from the Alexandria database", "space_group": "P2_1/m", "cell": {"a": 7.617, "b": 5.886, "c": 9.589, "beta": 105.19}, "sites": [["Cs", "2e", 0.1686, 0.25, 0.1259], ["Cs", "2e", 0.7633, 0.25, 0.55], ["Ge", "2e", 0.347, 0.25, 0.7601], ["F", "2e", 0.1797, 0.25, 0.5757], ["F", "2e", 0.9447, 0.25, 0.8457], ["F", "4f", 0.4851, 0.0204, 0.7046]]}}, "values": {"formation_energy_eV_per_atom": -2.658, "energy_above_hull_meV_per_atom": 102, "cohesive_energy_eV_per_atom": 3.91, "band_gap_eV": 5.13, "gap_is_direct": false, "least_direct_gap_eV": 5.22, "density_g_per_cm3": 3.28, "volume_Å3_per_atom": 29.97, "magnetic_order": "none", "dimensions_of_bonding": 3, "is_polar": false, "nearest_neighbours_Å": {"Ge–F": 1.82, "Cs–F": 2.82}, "neighbours": {"Cs1": "5 F (1 at 2.82, 2 at 2.95 and 2 at 3.16 Å)", "Cs2": "8 F at 2.82 to 3.27 Å", "Ge": "3 F (2 at 1.82 and 1 at 1.84 Å) [GeF₃ trigonal pyramid]", "F1": "1 Ge at 1.84 Å and 3 Cs (1 at 3.10 and 2 at 3.27 Å)", "F2": "4 Cs (2 at 2.82 and 2 at 2.95 Å)", "F3": "1 Ge at 1.82 Å and 3 Cs (1 at 3.06, 1 at 3.10 and 1 at 3.16 Å)"}, "lowest_mixture_of_other_formulas": [{"formula": "Cs3GeF7", "space_group": "P4/mbm", "share_of_atoms": 0.786, "formation_energy_eV_per_atom": -2.994, "structure_is_from": "the Materials Project"}, {"formula": "CsF", "space_group": "Fm-3m", "share_of_atoms": 0.143, "formation_energy_eV_per_atom": -2.856, "structure_is_from": "the Materials Project"}, {"formula": "Ge", "share_of_atoms": 0.071}], "energy_above_that_mixture_meV_per_atom": 102}, "notes_on_the_results": {"notes": ["DFT reaches this structure both by itself and after a learned potential has taken the relaxation's first steps. No distortion of lower symmetry was looked for, except any that an order of spins or orbitals brings, so the crystal may be unstable against one.", "The crystal's relaxation moved far from the starting structure.", "No moments survive from a start with parallel spins.", "The band gap is indirect, from a point near k = (0.49, 0.25, 0.01) to a point near k = (0.03, 0.46, 0.47). The least direct gap lies at a point near k = (0.32, 0.42, 0.15). Here k is in the reciprocal axes of the conventional cell."]}, "run_times": {"relaxation_and_ground_state": ["The learned potential PET-MAD, first guess at the structure, which DFT may not use (14 atoms): 14 s on 4 vCPUs (Intel Xeon).", "r²SCAN single point, 2 runs (14 atoms, 24 k-points, spin-polarised): 22 to 25 s each on 4 vCPUs (Intel Xeon).", "r²SCAN single point (14 atoms, 96 k-points): 5 s on 16 vCPUs (AMD EPYC).", "r²SCAN relaxation (14 atoms, 24 k-points, 7 steps): 14 s on 16 vCPUs (Intel Xeon).", "r²SCAN relaxation, 2 runs (14 atoms, 18 k-points): 13 s (2 steps) and 29 s (8 steps) on 4 vCPUs (Intel Xeon).", "r²SCAN single point with band energies, 3 runs (14 atoms, 24 k-points): from 9 s (bands at 46 k-points) to 13 s (bands at 77 k-points) on 16 vCPUs (Intel Xeon), summing to 31 s.", "Together these used 20 vCPU-minutes."]}}